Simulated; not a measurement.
{"formula": "Cs3CrCl7", "space_group": "P2_1/c", "property": "magnetic ordering temperature, exchange couplings and magnons", "method": {"name": "r²SCAN linear response, with a classical Monte Carlo", "program": "The DFT code and UppASD 6.0.2"}, "notes": ["The spins are turned slightly, with all the electrons free to relax, and the energy is mapped on E = −Σ J e·e over pairs of unit vectors, so a positive J favours parallel spins.", "The response leaves out the U with which the crystal was relaxed.", "The Curie–Weiss temperature is much rougher than an ordering temperature, and can have the wrong sign where couplings compete.", "A coupling's neighbours are the number of such pairs that an atom of its first site has, on average.", "An element's sites are numbered as they come in the structure.", "The remaining notes are on the crystal's structure and ground state.", "r²SCAN+U+rVV10 can choose the wrong magnetic order, or give one to a crystal that really has none.", "With a U, an order of the d orbitals can distort a crystal far more than it really does."], "caution": "Some of these results are doubtful; see the notes after them.", "structure": {"cell": {"a": 7.116, "b": 10.45, "c": 9.062, "beta": 90.16}, "sites": [["Cs", "2a", 0, 0, 0], ["Cs", "4e", 0.4991, 0.1855, 0.6664], ["Cr", "2c", 0, 0, 0.5], ["Cl", "2b", 0.5, 0, 0], ["Cl", "4e", 0.0002, 0.6759, 0.8487], ["Cl", "4e", 0.2295, 0.593, 0.1461], ["Cl", "4e", 0.2314, 0.0926, 0.3552]], "relaxed_in": "r²SCAN+U+rVV10 (U = 1 eV on Cr)", "starting_structure": "a calculated one from the Alexandria database"}, "values": {"curie_temperature_K": 17, "mean_field_temperature_K": 22, "curie_weiss_temperature_K": 22, "model_keeps_the_order": true, "magnon_bandwidth_meV": 9.8, "spin_wave_stiffness_meV_Å2": 54, "exchange_stiffness_pJ_per_m": 0.13, "mean_spins_with_what_they_induce_μB": {"Cr": 2.0}, "chief_couplings": [{"pair": "Cr–Cr", "distance_Å": 6.92, "neighbours": 4, "J_meV": 0.71}, {"pair": "Cr–Cr", "distance_Å": 7.12, "neighbours": 2, "J_meV": 0.89}, {"pair": "Cr–Cr", "distance_Å": 9.06, "neighbours": 2, "J_meV": 0.35}, {"pair": "Cr–Cr", "distance_Å": 9.91, "neighbours": 4, "J_meV": 0.04}, {"pair": "Cr–Cr", "distance_Å": 9.93, "neighbours": 4, "J_meV": 0.05}, {"pair": "Cr–Cr", "distance_Å": 11.51, "neighbours": 2, "J_meV": 0.28}, {"pair": "Cr–Cr", "distance_Å": 11.54, "neighbours": 2, "J_meV": 0.21}]}, "ground_state": {"method": "r²SCAN+U+rVV10", "program": "dft", "energy_above_hull_meV_per_atom": 71, "magnetic_order": "ferromagnetic"}, "notes_on_the_results": {"notes": ["An oxide or a halide without a gap is often a false metal, whose couplings can be far from the real crystal's.", "In this calculation it has a gap of only 0.09 eV. That is judged on a k-mesh, between whose points so narrow a gap may close. The moment on Cl1 (0.11 μB) counts as induced, and not as a spin. Induced moments are by Hirshfeld's partitioning.", "All of one atom's couplings add up to: Cr +5.67 meV. The model fades them out between 7 and 14 Å, and each sum is of the faded ones, though the chief couplings are given whole.", "In the model this order is stable against every small turn, so no spiral, canting or other order lies lower.", "The magnons are from linear spin-wave theory without anisotropy. Their stiffness is the geometric mean of three principal values that run from 42 to 66 meV Å².", "The response is on a k-mesh of 160 points, with a smearing of 0.1 eV. The DFT code warned that this smearing is too wide for a gap on that mesh, so the couplings may be far from those at 0 K.", "The remaining notes are on the crystal's structure and ground state.", "The crystal's structure is within 0.1 Å of space group Pbam.", "The crystal's relaxation began in space group P4/mbm with 22 atoms in the primitive cell, and didn't keep that symmetry.", "The ground state's Fermi level lies about 0.2 eV below a gap of about 2.4 eV, with 2 holes between them for every 22 atoms.", "The crystal comes out as a metal with its U, which suits insulators: a U favours moments, and an order of charges or orbitals that would open a gap can be missed."]}, "run_times": {"this_property": ["r²SCAN single point (22 atoms, 24 k-points, spin-polarised, light settings): 3.6 min on 16 vCPUs (Intel Xeon).", "r²SCAN single point with exchange couplings (22 atoms, 160 k-points, spin-polarised): 3.8 min on 16 vCPUs (Intel Xeon).", "UppASD, classical Heisenberg Monte Carlo temperature scan with the model's ground state and spin waves (2 spins and 30 couplings per cell, supercells of some thousands of spins): 75 s on 2 vCPUs (AMD EPYC).", "Together these used 2.0 vCPU-hours."]}}